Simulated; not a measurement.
{"formula": "Sr2ZnUS5", "space_group": "Cmc2_1", "property": "magnetic ground state among collinear orders", "method": {"name": "r²SCAN", "program": "dft", "known_error": "On compounds of Ce, Yb and the actinides in our tests, it told rightly whether a magnet has a net moment or is an antiferromagnet in 29 of 41, and gave moments to 30 of 43 that have no magnetic order. Its competing phases and elements may have used any of our builds. Put on one zero, their energies agreed within 0.13 meV per atom in nine of ten, but about one magnetic run in fifty ended in another state."}, "notes": ["The moments are spins alone, and a site's is that within a sphere whose radius is about 0.4 of its atom's shortest bond.", "A label such as S1 counts that element's sites, in the structure's order.", "A partly filled 5f shell has several states in r²SCAN, and a calculation can end in one that is up to 0.1 eV per atom above the lowest, with another gap and another ranking of the magnetic orders.", "The moments on uranium are the spins alone, without the orbital moment, which opposes the spin and is usually as large or larger. The real moments on uranium, and their order, may be quite different, or they may vanish.", "r²SCAN puts the filled 5f levels of uranium too high and the empty ones too low, so the real gap may be much wider than r²SCAN's."], "caution": "Some of these results are doubtful; see the notes after them.", "structure": {"cell": {"a": 4.042, "b": 17.347, "c": 12.416}, "sites": [["Sr", "4a", 0, 0.108, 0], ["Sr", "4a", 0, 0.1222, 0.3624], ["Zn", "4a", 0, 0.4459, 0.2488], ["U", "4a", 0, 0.2042, 0.664], ["S", "4a", 0, 0.0489, 0.6489], ["S", "4a", 0, 0.2911, 0.0173], ["S", "4a", 0, 0.3094, 0.3131], ["S", "4a", 0, 0.356, 0.6776], ["S", "4a", 0, 0.4976, 0.9119]], "relaxed_in": "r²SCAN", "starting_structure": "a calculated one from the Alexandria database"}, "values": {"magnetic_order": "antiferromagnetic", "kind_of_order_is_decided_in_this_method": false, "net_moment_μB_per_formula_unit": 0.0, "site_moments_μB": {"U": [1.89, -1.89], "S1": [0.04, -0.04], "S2": [0.03, -0.03], "S3": [0.03, -0.03], "S4": [0.04, -0.04]}, "list_of_orders": [{"order": "the ground state's order (spins opposed in none of the U–U pairs at 4.04 Å, none at 6.72 Å and all at 8.91 Å)", "energy_meV_per_magnetic_atom": -0.4}, {"order": "spins opposed in none of the U–U pairs at 4.04 Å, half at 6.72 Å and all at 8.91 Å", "energy_meV_per_magnetic_atom": -0.1}, {"order": "parallel spins", "energy_meV_per_magnetic_atom": 0}, {"order": "spins opposed in none of the U–U pairs at 4.04 Å, all at 6.72 Å and all at 8.91 Å", "energy_meV_per_magnetic_atom": 0.1}, {"order": "spins opposed in all of the U–U pairs at 4.04 Å, half at 6.72 Å and half at 8.91 Å", "energy_meV_per_magnetic_atom": 16.8}]}, "ground_state": {"method": "r²SCAN", "program": "dft", "energy_above_hull_meV_per_atom": 28}, "notes_on_the_results": {"notes": ["By their coarse meshes of k-points, the list's energies can be several meV off.", "The magnetic order is undecided, since the lowest states are too close to rank with confidence. One of them has a net moment of 2.0 μB per formula unit, and the values are for another. Spins are parallel out to 8.82 Å, and opposed in all of the U–U pairs at 8.91 Å and in all at 9.42 Å. The spins form alternating (012) layers, 2.9 Å apart.", "This is the lowest state found from nine collinear starts. The list's distances and energies, per U, are from rougher runs with fewer k-points, on the structure relaxed from parallel spins. With the full k-points, and relaxed only where that promised a gain, this state lies 0.4 meV per U below parallel spins. Relaxing this order promised next to no gain, so its structure is the one to which the parallel start relaxed. In the rougher runs, an opposed order at +0.1 meV per U has a gap in r²SCAN that is 0.07 eV wider than parallel spins'. The list leaves out further states, from +0.2 up.", "Its bands and formation energy have no values with spin–orbit coupling, since the further runs for that didn't find the crystal's gap again, even without the coupling.", "The sizes of their spin moments in μB with the coupling, and in brackets without it, are: U 1.74 (1.89)."]}}